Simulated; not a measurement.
{"subject": "Diffusion of one Fe adatom on Zn(0001)", "series": ["Adatoms on Zn(0001), in which the adatom changes", "Fe adatoms on metals' close-packed faces, in which the substrate's metal changes"], "substrate": "The cell has Zn₆₄ and one adatom, in 10.38 × 10.38 Å at 60°, and is 22.8 Å high. It was cut from the hcp crystal (a = 2.594 Å in r²SCAN+rVV10, and r²SCAN+rVV10's c/a of 1.881), with close-packed rows along x, and its lowest 32 atoms are held. The clean slab was relaxed in each semilocal method, also from one random shake, which found nothing lower by over 0.02 eV. No other reconstruction was tried, whatever the real face does.", "method": {"r²SCAN+rVV10": "Plane-wave PAW in the DFT code, with a cutoff of 510 eV (the middle of a smooth one), 3 × 3 k-points centred on Γ, Gaussian smearing of 0.15 eV extrapolated to zero, and a dipole correction. Spin is collinear, with a free moment. Each site and saddle is converged to 0.03 eV/Å on DFT's own forces, and each saddle's DFT curvature along its path is negative or nearly zero, unless a doubt says otherwise. Forces had an SCF tolerance of 1e-6 eV an atom, which is looser than the default. Each energy had the default, and the program's search for lower electronic states.", "PBEsol": "Converged in the same way at its own lattice constant (+0.1%), with a cutoff of 420 eV. r²SCAN+rVV10's points didn't give its barriers, so it had a search of its own, from those paths.", "RPBE": "Converged in the same way at its own lattice constant (+3.2%), with a cutoff of 420 eV. It had a search of its own, from r²SCAN+rVV10's paths. Its search took in a site that another search had found, and that proved lower in this method.", "search": "The learned potential PET-OMat-S v1.0.0, corrected to this case's 19 r²SCAN+rVV10 points, proposed the structures. From 6 unlike places it found 1 site and traced 2 paths between sites, and 2 exchanges with one surface atom, of which DFT followed the lowest if it came within about 0.6 eV of the hops. Every energy here is DFT's, but which sites a saddle joins, and the stability of each point in other directions, rest on that corrected potential. An exchange that DFT didn't follow can still end far below the adatom's lowest site.", "left_out": "The energies have no zero-point or thermal part, and no spin–orbit coupling. The cell is neutral, and the surface has no defects but those named."}, "known_errors": ["Against 87 measured barriers on flat faces, mostly of metals, r²SCAN+rVV10's median error is 26% (0.08 eV), more often too high than too low, which misses our mark of 20%. Between cases that share an adatom or a substrate and differ by over 0.1 eV, it has the right order in 169 of 186 pairs, with a mean error of 47% of the mean difference. The measurements have errors too, and those of different laboratories sometimes differ severalfold. On the 67 that all three have, the median errors are 25% in r²SCAN+rVV10, 26% in PBEsol and 19% in RPBE.", "Against 26 measured adsorption energies of metal atoms, nearly all on metals, r²SCAN+rVV10's median error is 26% (0.53 eV; always guessing the measured median gives 15%), and it binds too strongly in 21. That misses our mark of 10%.", "A harder search from other starts, begun on another potential, was made for 24 random cases of this sort. It changed none of 31 barriers by over 0.03 eV, and 2 more had a value in only one of the searches. Rearranged structures are only met by chance, and it met one over 0.1 eV below the usual search's lowest in 1 of those cases. In one its lowest site was 1.6 eV (20%) higher.", "In 15 random cases on flat metals, two more layers with a finer k-mesh and more vacuum changed barriers by a mean of 0.01 eV (2% of their mean size) and at most 0.03 eV, and adsorption energies by a mean of 0.04 eV (1% or less of their mean size) and at most 0.14 eV. In 1 case the larger cell gave no barrier. In one more the two cells' lowest sites were unlike structures, 2.8 eV apart.", "In 11 random cases on flat metals, a wider cell changed barriers by a mean of 0.01 eV (3% of their mean size) and at most 0.07 eV, and adsorption energies by a mean of 0.04 eV (1% of their mean size) and at most 0.11 eV. In one more the two cells' lowest sites were unlike structures, 1.1 eV apart."], "meanings": "An adsorption energy is from the clean slab and the free atom, and is negative where the atom binds. A barrier for hopping is the highest saddle on the lowest route that was found from the adatom's lowest site to a copy of it, less that site's energy. A structure counts as rearranged, and not as a site, if an atom of the slab has left its place, or if the adatom lies over 2 Å below where it would touch the slab from above (by covalent radii). In an exchange the adatom takes a surface atom's place, and that atom becomes the adatom. Its barrier also counts from the lowest site.", "energies_eV": {"barrier for hopping, in the easiest direction": {"r²SCAN+rVV10": 0.051, "PBEsol": 0.155, "RPBE": 0.15}, "barrier for exchange with a surface atom": {"PBEsol": 0.608, "RPBE": 0.505}, "adsorption energy": {"r²SCAN+rVV10": -2.065, "PBEsol": -2.591, "RPBE": -1.779}}, "agreement_between_methods": ["The barrier for hopping spans 0.104 eV among these 3 methods, or 88% of their mean size.", "The adsorption energy spans 0.812 eV among these 3 methods, or 38% of their mean size.", "Of the easiest hop and exchange, the easiest hop is lower in PBEsol and RPBE.", "They agree on the sign of each energy that more than one of them gives."], "rates_per_second": {"about": "At 25, 100, 250 and 400 °C, for crossing one copy of that saddle from the site that its barrier counts from, by transition-state theory with no tunnelling or recrossing. Every method takes r²SCAN+rVV10's prefactors, which treat the adatom alone, on a held slab, as a quantum harmonic oscillator. The prefactors haven't been checked against measurements, and an error of 0.1 eV in a barrier changes a rate 49-fold at 25 °C and 5.6-fold at 400 °C.", "hopping, in the easiest direction": {"prefactor": "2.8e12, 2.8e12, 2.8e12, 2.8e12 (from vibrations of 2.7, 3.6 and 5.5 THz at the site, and 3.4 and 5.7 THz across the saddle)", "note": "The barrier is under 3 kT from 25 °C in r²SCAN+rVV10, and from 400 °C in PBEsol and RPBE. The motion is then no longer by separate hops, and the rate is only a scale.", "r²SCAN+rVV10": "3.8e11, 5.7e11, 8.9e11, 1.1e12", "PBEsol": "6.6e9, 2.2e10, 8.9e10, 1.9e11", "RPBE": "8.1e9, 2.6e10, 9.9e10, 2.1e11", "fastest_over_slowest": "57, 25, 10, 6"}, "exchange with a surface atom": {"prefactor": "2.8e12, 2.8e12, 2.8e12, 2.8e12 (assumed to be that for hopping in the easiest direction, so these rates may be tenfold off or more)", "PBEsol": "1.5e2, 1.7e4, 3.8e6, 7.7e7", "RPBE": "8.1e3, 4.2e5, 3.8e7, 4.6e8", "fastest_over_slowest": "55, 25, 9.8, 5.9"}}, "routes_in_r²SCAN+rVV10": {"barrier for hopping, in the easiest direction": "Routes of this height span the whole plane. On the corrected potential one of them has 2 moves, of 1.3 and 1.3 Å, and advances by (-1.3, 2.2) Å."}, "sites_and_saddles_in_r²SCAN+rVV10": {"lowest site": {"place": "a bridge", "nearest_neighbours_A": "2 Zn at 2.42, 1 Zn at 2.64, 1 Zn at 2.65", "height_over_the_clean_slab's_outermost_atom_A": 1.79, "most_displaced_atom_of_the_slab": "Zn, by 0.36 Å", "adatom's_Bader_charge_e": 0.13, "adatom's_Hirshfeld_moment_muB": 3.49, "cell's_moment_muB": 3.62, "change_in_the_work_function_eV": -0.06, "atoms_around_the_adatom_A": "Fe 0.00 0.00 0.00; Zn 1.38 0.00 -1.99; Zn -1.42 0.00 -1.96; Zn -0.02 2.22 -1.43; Zn -0.02 -2.22 -1.44; Zn 2.58 2.26 -1.77; Zn 2.58 -2.27 -1.78; Zn -2.63 2.26 -1.77; Zn -2.63 -2.27 -1.78"}, "saddle of the hop": {"energy_over_the_lowest_site_eV": 0.051, "place": "0.6 Å from the site atop an atom", "nearest_neighbours_A": "1 Zn at 2.34, 1 Zn at 2.52, 1 Zn at 2.53", "height_over_the_clean_slab's_outermost_atom_A": 1.7, "most_displaced_atom_of_the_slab": "Zn, by 0.52 Å", "adatom's_Bader_charge_e": 0.14, "adatom's_Hirshfeld_moment_muB": 3.46, "cell's_moment_muB": 3.62, "change_in_the_work_function_eV": -0.02, "adatom's_rough_share_of_the_motion_along_the_path": 0.55, "atoms_around_the_adatom_A": "Fe 0.00 0.00 0.00; Zn 0.63 0.36 -2.22; Zn -2.09 0.31 -1.38; Zn -0.77 -1.97 -1.38; Zn -0.73 2.51 -1.45; Zn 1.81 -1.90 -1.46; Zn 1.86 2.56 -1.62; Zn 3.15 0.31 -1.62"}}, "in_the_other_searches": {"PBEsol": {"lowest site": {"nearest_neighbours_A": "1 Zn at 2.22", "size_of_the_adatom's_moment_muB": 2.72}, "saddle of the easiest hop": {"place": "0.3 Å from a bridge", "nearest_neighbours_A": "1 Zn at 2.33, 1 Zn at 2.39, 1 Zn at 2.56, 1 Zn at 2.58", "size_of_the_adatom's_moment_muB": 3.05}}, "RPBE": {"lowest site": {"nearest_neighbours_A": "1 Zn at 2.33, 6 Zn at 2.77", "size_of_the_adatom's_moment_muB": 2.99}, "saddle of the easiest hop": {"place": "0.4 Å from a bridge", "nearest_neighbours_A": "1 Zn at 2.43, 1 Zn at 2.50, 1 Zn at 2.65, 1 Zn at 2.66", "size_of_the_adatom's_moment_muB": 3.28}}}, "clean_surface": {"work_function_eV": {"r²SCAN+rVV10": 3.97, "PBEsol": 3.94, "RPBE": 3.68}, "top_layer's_d_band_centre_from_the_Fermi_level_eV": {"r²SCAN+rVV10": {"Zn": -7.55}}}, "free_atom": {"moment_muB": {"r²SCAN+rVV10": 4.0, "PBEsol": 4.0, "RPBE": 4.0}}, "run_times": ["r²SCAN+rVV10 relaxation of a bulk metal in the DFT code (2 atoms): 10 s on 8 vCPUs (AMD EPYC).", "r²SCAN+rVV10 relaxation of a clean slab (64 atoms): 138 s on 16 vCPUs (AMD EPYC).", "search for sites and paths on the learned potential PET-OMat-S v1.0.0 (65 atoms): 147 s on 8 vCPUs (AMD EPYC).", "r²SCAN+rVV10 single points that steer the search in the DFT code, 7 runs (65 atoms): 15 to 23 s each on one H100.", "search for sites and paths on the learned potential PET-OMat-S v1.0.0, corrected to the DFT points so far, 10 runs (65 atoms): 122 to 251 s each on 8 vCPUs (AMD EPYC, Intel Xeon).", "r²SCAN+rVV10 points that settle a minimum, and its search for lower states, in the DFT code, 2 runs (65 atoms): 27 to 65 s each on one H100.", "r²SCAN+rVV10 points that settle a saddle, and its search for lower states, in the DFT code, 2 runs (65 atoms): 37 to 38 s each on one H100.", "r²SCAN+rVV10 single point of a clean slab, with the search for lower states, in the DFT code (64 atoms): 334 s on 16 vCPUs (AMD EPYC 9755).", "r²SCAN+rVV10 states of a free atom in the DFT code (1 atoms): 74 s on 8 vCPUs (AMD EPYC).", "r²SCAN+rVV10 single points for the adatom's vibrations in the DFT code, 2 runs (65 atoms): 36 to 39 s each on one H100.", "PBEsol relaxation of a bulk metal in the DFT code (2 atoms): 8 s on 8 vCPUs (AMD EPYC).", "PBEsol relaxation of a clean slab, 2 runs (64 atoms): 14 to 156 s each on 16 vCPUs (AMD EPYC).", "PBEsol single point of a clean slab, with the search for lower states, in the DFT code (64 atoms): 84 s on 16 vCPUs (AMD EPYC).", "PBEsol states of a free atom in the DFT code (1 atoms): 20 s on 8 vCPUs (AMD EPYC).", "PBEsol points that settle a minimum, and its search for lower states, in the DFT code, 3 runs (65 atoms): 28 to 31 s each on one H100.", "PBEsol points that settle a saddle, and its search for lower states, in the DFT code, 4 runs (65 atoms): 34 to 50 s each on one H100.", "PBEsol single points that steer the search in the DFT code, 3 runs (65 atoms): 11 to 18 s each on one H100.", "RPBE relaxation of a bulk metal in the DFT code (2 atoms): 8 s on 8 vCPUs (AMD EPYC).", "RPBE relaxation of a clean slab, 2 runs (64 atoms): 20 to 102 s each on 16 vCPUs (AMD EPYC, Intel Xeon).", "RPBE single point of a clean slab, with the search for lower states, in the DFT code (64 atoms): 134 s on 16 vCPUs (Intel Xeon).", "RPBE states of a free atom in the DFT code (1 atoms): 76 s on 8 vCPUs (AMD EPYC).", "RPBE points that settle a minimum, and its search for lower states, in the DFT code, 3 runs (65 atoms): 25 to 31 s each on one H100.", "RPBE points that settle a saddle, and its search for lower states, in the DFT code, 3 runs (65 atoms): 43 to 46 s each on one H100.", "RPBE single points that steer the search in the DFT code, 4 runs (65 atoms): 11 to 14 s each on one H100."]}